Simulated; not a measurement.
{"formula": "ThNi2", "space_group": "P6/mmm", "property": "orbital make-up of the electronic states", "method": {"name": "r²SCAN, with Löwdin's projections of the states", "program": "our DFT code", "known_error": "In our tests on 61 crystals, our DFT code and VASP agreed within 0.05 eV on a centre and 1 point on a share nine times in ten, but another choice of orbitals often changes a share by 10 to 60% of itself, and typically moves a centre by 0.1 eV, or by 0.3 for an early metal's d and 0.7 for a metal's p."}, "notes": ["Our DFT code projects the states on free atoms' orbitals, made orthogonal by Löwdin's method, and our own script averages over energy, so counts and shares are approximate.", "A shell's centre is the mean energy of the middle 80% of its filled states, over all its element's atoms, and its marks are the means around their 10% and 90% points. Its count includes its share of the bonds, so a formally empty shell has one too.", "Energies are from the Fermi level, and states are counted down to −12 eV, or −17 for Th 6d. A shell may have gaps between its marks, so its centre is a mean and needn't be a level. Weight in a distant band can pull a mark far out, and the centre too.", "Densities of states are of both spins, and are converged to about 5%, except beside narrow peaks and in dips. Those at the Fermi level are averaged over about 0.1 eV, so beside a steep edge they take in its tail.", "The rest of the states lies in shells that aren't named, such as most elements' outer s, or in no orbital, as between the atoms. Most metals' empty p shells aren't projected on, so their neighbours' counts and shares take in part of that weight.", "The d shell of Th is wide enough to take in part of the neighbours' states, so its weight in the filled states and at the Fermi level can be too high.", "The f shell of Th is empty in the free atom, so its count is mixed in from other states, and its weight in the filled states and at the Fermi level depends much on the projection.", "These states are calculated without spin–orbit coupling, which would split Th 5f and Th 6d.", "The remaining notes are on the crystal's structure and ground state.", "A real form can lie above another if it is made at high pressure or temperature. DFT can also misrank two forms, as r²SCAN puts rutile above anatase, and hcp Co above bcc."], "structure": {"cell": {"a": 4.073, "c": 3.783}, "sites": [["Th", "1a", 0, 0, 0], ["Ni", "2d", "1/3", "2/3", 0.5]], "relaxed_in": "r²SCAN", "starting_structure": "a measured one from the Crystallography Open Database"}, "values": {"filled_shells": {"Th 6d": {"electrons_per_atom": 3.0, "centre_eV": -2.75, "lower_mark_eV": -4.7, "upper_mark_eV": -0.5}, "Th 5f": {"electrons_per_atom": 0.5, "centre_eV": -1.98, "lower_mark_eV": -3.3, "upper_mark_eV": -0.4}, "Ni 3d": {"electrons_per_atom": 8.8, "centre_eV": -2.07, "lower_mark_eV": -3.2, "upper_mark_eV": -0.8}}, "states_at_the_fermi_level_per_eV_per_atom": 1.08, "mean_states_per_eV_per_atom_in_ranges_from_the_fermi_level": {"−1.5 to 0 eV": 1.52, "−0.3 to 0 eV": 1.41, "0 to 0.3 eV": 0.86, "0 to 1.5 eV": 0.99}, "shares_at_the_fermi_level_percent": {"Ni 3d": 47, "Th 6d": 30, "Th 5f": 7, "the rest": 15}, "states_at_the_fermi_level_per_eV_per_atom_of_its_element": {"Th 6d": 0.96, "Th 5f": 0.24, "Ni 3d": 0.77}}, "ground_state": {"method": "r²SCAN", "program": "our DFT code", "energy_above_hull_meV_per_atom": 36, "magnetic_order": "none"}, "notes_on_the_results": {"notes": ["Within 1.5 eV of the Fermi level the density of states, per eV and atom and averaged over about 0.1 eV, is highest (3.70) at −1.15 eV. It stays above half of that from −1.53 to −0.98 eV, which reaches beyond those 1.5 eV. Within 1.5 eV of the Fermi level it is lowest (0.15) at −0.65 eV.", "The remaining notes are on the crystal's structure and ground state.", "The crystal lies 36 meV per atom above another structure of this formula, one built by analogy with a form of ThPt₂, in space group I4/mmm."]}, "run_times": {"this_property": ["Our DFT code, r²SCAN single point with density of states (3 atoms, 900 k-points, 6,137-point k-mesh for the density of states): 19 s on 4 vCPUs (AMD EPYC)."]}}